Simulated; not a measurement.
{"property": "adsorption energy beyond DFT", "adsorbate": "BCl3", "adsorbate_name": "boron trichloride", "adsorbate_formula": "BCl3", "surface": "bare Mo(110)", "series": ["Adsorption of chlorinating gases on bare Mo(110), changing the gas", "Adsorption of compounds of B on bare Mo(110), changing the ligands", "Adsorption of the compounds MCl3 on bare Mo(110), changing the central atom M", "Adsorption of BCl3 on the close-packed faces of bare metals, changing the metal", "Adsorption of BCl3 on the metals, nitrides and oxides that meet in selective deposition, changing the surface"], "definition": "The energy of the slab with one adsorbate, less those of the relaxed clean slab and the free adsorbate, so that a negative one means binding. It has no zero-point, thermal or spin–orbit term.", "slab": "The slab was cut from the bulk crystal, with 4 atomic layers. The lowest 2 are held at the bulk's places. Its cell has 64 Mo, and one adsorbate on one side, which is 0.89 per nm².", "structures": "A value beyond DFT is from single points on r²SCAN+rVV10's lattice and structures, and not at its own minimum. The structure with the adsorbate is the lowest found in which it stays whole, from poses that learned potentials proposed. Its B is bonded to 3 Mo of the surface; 3 of its Cl are each bonded to 1 Mo of the surface.", "methods": {"RPA": "Exact exchange and the RPA's correlation on PBEsol's orbitals, with PAW, cutoffs of 570 eV for the orbitals and 200 eV for the response, and the DFT code's own corrections for that cutoff and for the mesh. It takes the whole slab, without spin, in a cell 22 Å high, with a shifted 2×2 mesh, and the free adsorbate in a box. The slab has Fermi–Dirac smearing of 0.1 eV.", "the functionals": "Plane-wave PAW DFT, with a dipole correction and Gaussian smearing of 0.2 eV, extrapolated to none. r²SCAN+rVV10 relaxed the slabs at a cutoff of 570 eV with a Γ-centred 3×3 mesh. rev-vdW-DF2 and vdW-DF2 each relaxed the lowest structure and its references again, with no search of its own (so a looser form may be lower in it) and with the slab scaled to its own lattice, at 510 eV (570 for vdW-DF2). The free adsorbate is in a box, at Γ with 0.01 eV of smearing. The DFT code's cutoffs are the middle of a smooth edge, and its single points have its search for lower electronic states. The slab's runs have no spin."}, "known_errors": {"beyond DFT": "This sort of face and adsorbate is unchecked against measurements. Against 16 measured energies of NH₃ and small organic molecules on Cu, Ag, Au and Pt, RPA erred by 0.12 eV (18%) on average, and missed our marks for changes between like cases; r²SCAN+rVV10 erred by 0.22 eV (31%) in the same cases. In tests of convergence alone, a finer mesh or a higher response cutoff moved the RPA by 0.01 eV (1%) on average.", "the functionals": "Against 16 measured energies of NH₃ and small organic molecules on Cu, Ag, Au and Pt, r²SCAN+rVV10 failed our check. It missed them by 0.22 eV on average (31% of their mean), always binding too strongly, and changes between like cases by 0.22 eV (42%). The other methods' errors in the energies were 11% in rev-vdW-DF2, 34% in vdW-DF2 and 55% in RPBE (4 cases). None of those adsorbates had B or Cl. Against the RPA on its own structures, on Cu, Ru, Mo and TiN, r²SCAN+rVV10 bound molecules more strongly by 0.42 eV on average (44%, in 38 cases), and atoms and radicals by 0.45 eV (12%, in 17). rev-vdW-DF2 did so by 21% and 13%. In 70 random cases, two searches that were at least as thorough as this one differed by over 0.05 eV in five (by up to 1.2 eV, or about 50%), and in a sixth only one of them found a minimum with the molecule whole. So a lower structure is missed in a few per cent or more. In 25 cases, 1.3 to 2 times the area moved the energy by 0.02 eV on average (1%), and 0.19 at most. On ten metallic faces two more held layers moved CO's and O's energies by 0.06 eV on average (2%), and by 0.13 at most."}, "notes": ["In r²SCAN+rVV10 the search also met a lower product of a reaction, so the whole adsorbate is at best metastable."], "adsorption_energy_eV": {"RPA": -1.91, "r²SCAN+rVV10": -2.37, "rev-vdW-DF2": -2.15, "vdW-DF2": -1.23}, "agreement": "All the methods agree on the sign.", "structure": {"about": "In Å, from the slab's nearest atom, with z along the outward normal.", "cell_ang": [[10.891, 0.0, 0.0], [-3.63, 10.268, 0.0], [0.0, 0.0, 28.0]], "adsorbate": ["B 1.13 -0.80 1.91", "Cl 2.74 -0.07 2.58", "Cl 0.98 -2.56 2.58", "Cl -0.32 0.23 2.55"], "nearest_atoms_of_the_slab": ["Mo 0.00 0.00 0.00", "Mo 2.73 0.03 0.04", "Mo 0.88 -2.58 0.04", "Mo -2.76 0.01 -0.08", "Mo -0.93 2.59 -0.08", "Mo 3.65 -2.58 -0.09", "Mo 1.80 -5.14 -0.07", "Mo 5.45 0.01 -0.08", "Mo 1.80 2.61 -0.08", "Mo -1.86 -2.57 -0.08"]}, "run_times": ["the RPA on PBEsol's orbitals, in the DFT code, 2 runs (64 to 68 atoms): 167 to 180 s each on one H200.", "the RPA on PBEsol's orbitals, in the DFT code (4 atoms): 23 s on one H100."]}